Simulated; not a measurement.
{"formula": "MnFeTi2O6", "space_group": "P1", "property": "dielectric response", "method": {"name": "PBEsol+U (U = 3.5 eV on Fe and 3.9 eV on Mn) perturbation theory, at 0 K, in its magnetic order", "program": "dft", "known_error": "In our tests of PBEsol on magnetic insulators, nearly all with a U, the electronic permittivity was typically 17% above the measured one (17 crystals, whose mean errors ran from 5 to 40%), and the static one typically 15% off, mostly too high, and at worst by about 43% (19, many measured at room temperature)."}, "notes": ["The indices and the reflectance, at normal incidence, hold well below the gap and above the vibrations, and the polarisability is by Clausius and Mossotti's relation. A single permittivity is a mean over directions, and the single index and the reflectance follow from the mean electronic permittivity. The principal indices are listed lowest first, and the birefringence is their spread.", "Tensors have x along a and y in the plane of a and b, and a Born tensor is that of the atom at its site's listed position, with a row for each direction of the field. An element's sites are numbered in the structure's order.", "The listed frequencies are harmonic, at Γ and transverse, with each degenerate set given once. Stability away from Γ wasn't calculated.", "The static permittivity is for a cell that keeps its shape, so it leaves out any part from a piezoelectric strain.", "The remaining notes are on the crystal's structure and ground state.", "In our tests on oxides, the gap in r²SCAN with a U missed measured ones by 0.5 eV on average, and was about as often too wide as too narrow.", "r²SCAN+U can choose the wrong magnetic order, or give one to a crystal that really has none."], "caution": "Some of these results are doubtful; see the notes after them.", "structure": {"cell": {"a": 5.11, "b": 5.113, "c": 5.552, "alpha": 91.16, "beta": 116.32, "gamma": 119.55}, "sites": [["Mn", "1a", 0, 0, 0], ["Fe", "1a", 0.4273, 0.7106, 0.1435], ["Ti", "1a", 0.0097, 0.5025, 0.5165], ["Ti", "1a", 0.4249, 0.2094, 0.6349], ["O", "1a", 0.214, 0.791, 0.3441], ["O", "1a", 0.2372, 0.9198, 0.8095], ["O", "1a", 0.4953, 0.5729, 0.8197], ["O", "1a", 0.5533, 0.4065, 0.3481], ["O", "1a", 0.8862, 0.3108, 0.8079], ["O", "1a", 0.9439, 0.1364, 0.3465]], "relaxed_in": "r²SCAN+U (U = 1.7 eV on Mn, 2.5 eV on Fe and 1.4 eV on Ti)", "starting_structure": "a calculated one from the Materials Project"}, "values": {"static_permittivity": 23.3, "electronic_permittivity": 6.18, "ionic_permittivity": 17.1, "refractive_index": 2.49, "principal_refractive_indices": [2.348, 2.539, 2.567], "birefringence": 0.219, "reflectance_below_the_gap": 0.182, "electronic_polarisability_Å3_per_formula_unit": 16.1, "static_permittivity_tensor": [[27.5, -0.2, -0.6], [-0.2, 25.4, -0.2], [-0.6, -0.2, 16.9]], "electronic_permittivity_tensor": [[6.58, 0.03, -0.04], [0.03, 6.45, -0.02], [-0.04, -0.02, 5.52]], "born_charges_e": [{"site": "Mn", "mean": 2.65, "tensor": [[2.54, -0.03, -0.01], [-0.03, 2.6, 0.01], [0, 0.02, 2.81]]}, {"site": "Fe", "mean": 2.58, "tensor": [[2.69, 0.05, -0.29], [-0.07, 2.19, 0], [-0.32, -0.03, 2.85]]}, {"site": "Ti1", "mean": 5.0, "tensor": [[5.81, 0.2, -0.14], [0.03, 5.71, 0.05], [-0.15, -0.05, 3.48]]}, {"site": "Ti2", "mean": 5.11, "tensor": [[5.92, 0.03, -0.07], [0.04, 5.84, -0.1], [-0.05, 0.05, 3.58]]}, {"site": "O1", "mean": -2.61, "tensor": [[-2.13, -0.41, 0.82], [-0.3, -3.52, 0.38], [0.75, 0.27, -2.19]]}, {"site": "O2", "mean": -2.59, "tensor": [[-1.87, -0.33, 0.64], [-0.27, -3.76, 0.45], [0.63, 0.39, -2.14]]}, {"site": "O3", "mean": -2.57, "tensor": [[-2.98, 0.88, 0.19], [0.92, -2.55, -0.81], [0.15, -0.73, -2.19]]}, {"site": "O4", "mean": -2.5, "tensor": [[-3.51, -0.64, -0.63], [-0.62, -1.96, 0.42], [-0.42, 0.4, -2.03]]}, {"site": "O5", "mean": -2.5, "tensor": [[-3.47, -0.66, -0.6], [-0.6, -1.97, 0.35], [-0.59, 0.35, -2.06]]}, {"site": "O6", "mean": -2.56, "tensor": [[-3.0, 0.91, 0.08], [0.92, -2.57, -0.75], [-0.01, -0.68, -2.12]]}], "infrared_active_frequencies_cm-1": [162, 188, 190, 201, 212, 231, 235, 246, 263, 271, 281, 315, 323, 350, 360, 383, 397, 448, 454, 460, 476, 497, 518, 589, 594, 665, 675], "permittivity_that_each_adds": [0.17, 0.55, 0.06, 0.51, 0.79, 0.41, 1.86, 0.12, 1.37, 2.34, 2.98, 0.09, 0.02, 0.04, 0.16, 1.18, 1.22, 0.05, 0.08, 0.01, 0.91, 0.98, 1.08, 0.01, 0.0, 0.09, 0.06], "other_optical_frequencies_cm-1": [], "highest_polar_longitudinal_frequency_cm-1": 739}, "ground_state": {"method": "r²SCAN+U", "program": "dft", "energy_above_hull_meV_per_atom": 0, "magnetic_order": "antiferromagnetic"}, "notes_on_the_results": {"notes": ["Perturbation theory here doesn't take r²SCAN+U with spin, so the crystal was relaxed again in PBEsol+U, with a U of 3.5 eV on Fe and 3.9 eV on Mn. These results are for that crystal, and the structure that is given is the one from which it began. The new cell is 1.1% smaller, and its gap on the k-mesh is 2.03 eV.", "Of the 17.1 that the ions add to the mean permittivity, 2.98 comes from the vibration at 281 cm⁻¹ (kinetic energy 76% O and 18% Ti), 2.34 from that at 271 cm⁻¹ (78% O and 16% Ti) and 1.86 from that at 235 cm⁻¹ (38% Fe, 35% O, 17% Ti and 10% Mn). The lowest vibration that adds 0.1 or more is at 162 cm⁻¹ (54% Mn, 32% Fe and 11% Ti), and adds 0.17. The polar vibrations' mean frequency, weighted by what each adds and taken over inverse squares, is 280 cm⁻¹.", "The lowest optical vibration's kinetic energy is 54% Mn, 32% Fe and 11% Ti, and the highest one's 97% O."]}, "run_times": {"this_property": ["PBEsol+U single point, 4 runs (20 atoms, spin-polarised): from 16 s (24 k-points, light settings) to 2.4 min (48 k-points) on 4 vCPUs (Intel Xeon), summing to 4.5 min.", "PBEsol+U single point (20 atoms, 192 k-points, spin-polarised): 2.3 min on 16 vCPUs (Intel Xeon).", "PBEsol+U search for the lowest filling of the orbitals, 2 runs (20 atoms, 12 k-points, spin-polarised, light settings): 15 to 43 s each on 4 vCPUs (Intel Xeon).", "PBEsol+U relaxation (20 atoms, 48 k-points, spin-polarised, 8 steps): 4.2 min on 16 vCPUs (AMD EPYC).", "PBEsol+U single point with band energies, 3 runs (20 atoms, 192 k-points, spin-polarised): from 1.9 min (bands at 69 k-points) to 1.9 min (bands at 132 k-points) on 16 vCPUs, summing to 5.6 min.", "PBEsol+U DFPT Γ-point phonons, permittivity and Born charges with their ground state (20 atoms, 72 k-points, 288-point k-mesh for the field's response in a reduced basis, spin-polarised): 48 min on 32 vCPUs (Intel Xeon).", "Together these used 29 vCPU-hours."]}}